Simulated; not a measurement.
{"film": "CoAl", "face": "CoAl(110)", "precursor": "CoCp(CO)2", "co_reactants": ["Al(CH3)3", "H2"], "abbreviations": {"CpH": "cyclopentadiene, C5H6", "Cp": "cyclopentadienyl, C5H5"}, "about": "A calculated cycle of thermal atomic layer deposition (ALD), in growth on one face of the film itself, so it says nothing of nucleation on another material. Its values are calculated, and use a measurement only where they say so. The precursor and the process may never have been tried, and volatility wasn't calculated. * marks an adsorbed species, (g) a gas and (s) a solid. Formulas show which atoms are joined, and no multiple bonds.", "caveat": "In rev-vdW-DF2's tests of this slab with Cl, CO and an adatom, a finer k-mesh than the energies' moved an energy of adsorption by up to 0.02 eV (0.8%), a wider cell (where the site was the same) by 0.006 eV (0.3%), and more held layers by 0.04 eV (1.9%), where the percentages are of those energies' mean size. The clean slab has no moment in rev-vdW-DF2, but r²SCAN+rVV10 has a magnetic state that is 41 meV an atom lower, which isn't used.", "series": ["Thermal ALD on CoAl(110) with Al(CH3)3 and then H2, in which the metal's precursor changes", "Thermal ALD on CoAl(110) from CoCp(CO)2, in which the co-reactant changes", "Thermal ALD from CoCp(CO)2 and Al(CH3)3 and then H2, in which the film or its face changes"], "conditions": "CoCp(CO)2 at 10 Pa for 2 s, then Al(CH3)3 at 100 Pa for 10 s, then H2 at 100 Pa for 10 s, each followed by 5 s in vacuum. Single Al(CH3)3 units are in equilibrium with larger molecules, which are taken to land as such units with no barrier.", "method": {"slab": "The slab was cut from the crystal at rev-vdW-DF2's lattice (a = 2.839 Å), and is 6.2 Å thick, with its lowest 50% of atoms held and Al and Co outermost. It's the face that NiAl and RhAl have lowest in rev-vdW-DF2, and its surface energy is 5% above that of CoAl's own lowest, (210), at the middle of the film's range of chemical potentials.", "dft": "Plane-wave PAW DFT in our DFT code. Each adsorbed fragment and each step was calculated alone on a slab about 11 to 14 Å wide. Learned potentials proposed poses and paths, and rev-vdW-DF2 gave the structures and the adsorbates' harmonic vibrations. r²SCAN+rVV10, optB88-vdW and RPBE are single points on those. optB88-vdW is close kin to rev-vdW-DF2, so their agreement shows little. RPBE has no dispersion, and can leave a molecule unbound on those structures, which acts as a false barrier to its landing, so its kinetics means little for bulky precursors. r²SCAN+rVV10 would make this slab a magnet, so for states with a moment it ran without spin, and rev-vdW-DF2's change with spin was added. ", "network": "The steps were listed by rule: the loss of each ligand, the scissions of small fragments, chosen transfers of H and of ligands, and the ways to volatile products. A step outside that list may be faster. A metal complex or silane that any of our cycles doses is taken only in the pose in which it lands, even where a step makes it on the face. Some have a form that is lower by 0.2 to about 2 eV, so such a step can be far too slow. A larger ligand breaks down only by the one or two routes that a rough search with the learned potential PET-MAD found easiest, and takes H in one order. That choice matters: for one Ru precursor, adding other cycles' carbon fragments cut the growth 7 to 600 times, and the precursor's own deposition thousands of times. The co-reactant by itself runs on all this cycle's steps, which depend on the precursor's ligands, so its own deposit, and whether growth counts as self-limited, can differ greatly between cycles on one face.", "rates": "Harmonic transition-state theory, on the adsorbates' own modes less a saddle's lowest, with those under 50 cm⁻¹ raised to that, and ideal gases with their full entropy. There's no tunnelling, and equivalent paths count once. Diffusion and a molecule's landing in its adsorbed state are assumed to have no barrier. An atom joins or leaves a solid, with no barrier, as a bare adatom. On a flat face a lone one usually lies well above the solid, so the last ligand may leave more easily at a real step or island. A metal atom can also do so with one of the face's O, as at a kink, and in a further run with one halogen. Either can give etching, which may or may not be real. Where DFT's layers of a compound film's own elements, or of Al or Zn, gather into islands, atoms also pass straight between those and the solids, which can speed etching as well as growth, though a step's values are a lone adatom's. Other atoms first have to leave theirs.", "simulation": "Our own mean-field rate equations, with 15 sites a nm² and nothing fitted to measurements, ran from the clean face for up to 100 cycles. Residues can go on building up for thousands, so even a growth that isn't marked as still changing may later fall, or stop. By-products never return, one with a metal, Si or B but no C or H leaves no faster than its vapour pressure in that functional allows (where it isn't also a reactant, and the calculated solids and 100 Pa of O2 can make it up; RPBE's is often many powers of ten above the others', and can give false etching), and the face keeps its structure. In a cycle, residues stay on top and block the face, and a solid that their chemical potentials favour is only noted. The precursor was also run by itself, on the steps that all its cycles on this face share, and once more with its metal's carbides, nitrides, oxides and phosphides free to grow and one atomic layer of the film within reach. Any carbon of its own can also become graphite, with no barrier, in a third such run, and in no other. In those three its own O, and its N except on a nitride, are crowded as its other fragments are. No other solid has a surface of its own, so the model can miss the growth of an oxide that ends a real window. The cycles ended sooner only where they repeated exactly, or were very slow to integrate. Any others are marked as still changing if their deposit varied by over 5% plus 0.005 atoms a nm² in the last 30, unless they swing. A swing's mean can depend on the time steps. The metal and each calculated compound of the film's two elements can grow, with no barrier to nucleation or to mixing, though a bare metal atom reaches a compound only through its pure solid, and one atomic layer of the earlier film can react in each cycle, or in the whole of a reactant's run by itself. Many windows rest on that depth. Bare foreign adatoms that are under 1e-20 a site name no solid, unless the face also holds islands of them, or bare carbon chains.", "crowding": "A fragment's binding weakens as in DFT's layers of it, or of one with the same two or more atoms other than H, and steeply beyond the densest, which a small cell can make too sharp for a large ligand. Any other, and NH3, is raised by the layer's spreading pressure times its van der Waals footprint, and if it's volatile by at most its binding. Any attraction in DFT's layers is left out, unless single atoms gather into islands. A gas with a calculated vapour pressure counts as volatile above 1e-4 Pa, a sharp switch that can itself start or stop the growth. Only this cycle's own layers lend their curves, so another cycle on this face may crowd the same fragment differently. A molecule that may lie on top of the layer takes almost no room, so one that evaporates slowly can pile up past a layer. A metal complex's saddle is raised as its reactants are, and any other by the mean of its two sides. There are no hydrogen bonds between unlike species, so NH3 and H2O are hindered too much. In 5678 of our rev-vdW-DF2 calculations of a fragment or a saddle in a layer of another, made after this rule was chosen, the mean rise was 0.52 eV, and 0.80 eV by this rule, whose mean error was 0.50 eV (77% of the rises' mean size). 40% of those layers were of O, CO, Cl or F, and 75% on pure metals. A full layer can jam, since a step's products need their whole size in it, which can give a false lack of growth. Growth can be very sensitive to those sizes: making one residue 7% smaller cut one cycle's a hundredfold, and giving fragments that differ only in H their own sizes, in place of one, moved some onsets by over 200 K, in several functionals alike. The model also assumes that H crowds only H, that bare metal atoms crowd only each other, that a co-reactant's own O, N, halogen, Si, B, Al or Zn species crowd only each other (but for O beside a halide or oxide precursor), and that all the rest crowd each other. In DFT's layers those groups do crowd each other. The assumption stands in for a real layer's defects and for reactions on top of it, so the groups' amounts can add up to more than a real face holds. One further run has a single group. Where a layer was calculated in two cells, and its lone fragment binds more strongly in the wider one than in the narrower, that gain counts as part of the crowding here, also for the fragments that take its curve, and so isn't in the printed steps."}, "checks_against_measurements": ["This model missed our pass mark against published processes (70% of each outcome right, and temperatures within 50 K, better than guessing their median and 75% in order). So did an earlier version, whose cases guided its changes. It ran at its own doses, on flat faces, and is fitted to no case, but wasn't built blind to any. Growth counted, self-limited or not, at any temperature that the paper tried, unless one foreign solid stayed favoured. The figures are rev-vdW-DF2's. Its new cases are too few for a pass. Of 6 processes that grew the metal, it grew it in 3, but all of those are just old cases with one more dose. In 6 that grew an oxide or a nitride, it grew no metal, but nothing else either. For 7 precursors, its temperatures of decomposition were a mean 219 K from the published ones (42% of the absolute temperature; +162 K with its sign), or 120 K (23%; +40 K) if their carbon can become graphite, against 85 K for guessing their median. Many of the published ones are only upper bounds, and one is disputed. On the old cases, which are no test of the changes, it grew the metal in 19 of the 24 that did (RPBE in 4, and rev-vdW-DF2 in 2 if every adsorbate crowds every other), and wrongly in 3 of the 11 that didn't. It was off by 78 K (16%; +58 K) in 18 lowest reported temperatures of growth, against 47 K for guessing, and by 267 K (50%; +255 K) in 8 of decomposition, or 126 K (24%; +37 K) with graphite, against 86 K. Temperatures outside 50 to 650 °C count as those ends, and without graphite 9 of the 15 precursors didn't decompose below 650 °C. Most of the processes that grew the metal burn the ligands of Ru, Rh or Ir, and none confirms the model's growth from a chloride, or of a silicide or an aluminide.", "Against the tabulated enthalpies of 26 whole reactions of 12 precursors (halides, carbonyls and RuO₄), for each molecule of precursor, the mean absolute error was 1.57 eV (47% of the mean size) in rev-vdW-DF2, 1.59 (47%) in r²SCAN+rVV10, 1.94 (57%) in optB88-vdW and 1.76 (52%) in RPBE. Every one was too far uphill in every method, so the methods' spread doesn't show this error. VASP repeated three of them in all but RPBE, and was a further 0.05 to 0.36 eV uphill (2% to 13% of the error). In rev-vdW-DF2, 93 differences between them of over 0.3 eV (5.1 on average) were 15% off, and 95% had the right sign. So rev-vdW-DF2 missed our pass mark (0.5 eV and 15%). For 3 that burn two precursors' ligands, the mean absolute error was 5.53 eV (8.9% of the mean size) in rev-vdW-DF2, 4.46 (7.1%) in r²SCAN+rVV10, 5.67 (9.1%) in optB88-vdW and 4.88 (7.8%) in RPBE. So rev-vdW-DF2 missed our pass mark (the same).", "Against 15 barriers of small molecules on Ru, Rh, Ir and NiAl, derived from measurements (three are those of functionals that match molecular beams, one of them RPBE), the mean absolute error was 0.41 eV (46% of the mean size) in rev-vdW-DF2, 0.50 (55%) in r²SCAN+rVV10, 0.35 (39%) in optB88-vdW and 0.16 (18%) in RPBE. On average rev-vdW-DF2 put the 7 from the gas 0.56 eV (77%) too low, the 5 splittings on the surface 0.29 eV (31%) too low and the 3 recombinations 0.28 eV (22%) too high. In rev-vdW-DF2, 29 differences between them of over 0.2 eV (0.87 on average) were 58% off, and 86% had the right sign. So rev-vdW-DF2 missed our pass mark (0.2 eV and 25%, with differences under 50% off and 85% right in sign). RPBE met it. Trends between faces are barely tested. No measured case had a halogen, a precursor or a large ligand, or was on Mo or a silicide.", "Against 9 binding energies of H, O and small molecules on Ru, Rh and Ir, derived from measurements, the mean absolute error was 0.33 eV (29% of the mean size) in rev-vdW-DF2, 0.49 (43%) in r²SCAN+rVV10, 0.33 (29%) in optB88-vdW and 0.29 (25%) in RPBE. In rev-vdW-DF2, all of them were too strong. RPBE's error is mostly that of NH₃ and two alkanes, which it binds too weakly or not at all. In rev-vdW-DF2, 7 differences between them of over 0.2 eV (0.61 on average) were 25% off, and 100% had the right sign. So rev-vdW-DF2 missed our pass mark (0.2 eV and 25%, with differences under 50% off and 85% right in sign). Trends between faces are barely tested. No measured case had a halogen, a precursor or a large ligand, or was on Mo or a compound."], "this_network": {"fragments": 77, "steps": {"with a saddle": 103, "with no saddle on their lowest proposed path": 6, "with an estimated top": 2}, "layers": 15}, "how_steps_are_given": "Each functional's list is the reaction energy and the barrier (electronic, in eV), and log10 of the rate constant per second at 200, 300 and 400 °C. All are for the bare face, and count from reactants that lie apart, so crowding changes them. A rate is the constant times each reactant's coverage, and a landing's is for one site at its dose's pressure. The bonds and the prefactor are rev-vdW-DF2's, and the prefactor goes with the electronic barrier at 300 °C. The lists of fastest steps rank only scissions, chosen transfers and desorption, and not additions or most other reverse steps, which may be faster.", "cycle": {"simulation": "rev-vdW-DF2's at 375 °C", "outcome": "self-limited growth, off the film's composition, with solid C favoured; a dose converts or removes nearly all of the main solid within reach, so the amounts may depend on that assumed depth", "its mean cycle's balance for each Co atom, to two figures, without traces but with side reactions, which an endless supply of gas can make huge": "CoCp(CO)2(g) + 1.9 Al(CH3)3(g) + 2.7 H2(g) → 0.28 Co2Al5(s) + 0.0092 Co2Al9(s) + 0.41 CoAl(s) + 0.94 CH3CHCH2(g) + 1.5 C2H4(g) + 0.19 C2H2(g) + 2 CO(g) + 2.3 CH3(g) + 2.2 CH4(g)", "route": "One closed route along that cycle's net flows, for one unit of Co2Al5. Others run beside it, so its net reaction needn't be the balance.", "net": {"reaction": "2 CoCp(CO)2(g) + 5 Al(CH3)3(g) + 15/2 H2(g) → Co2Al5(s) + 2 CH3CHCH2(g) + 2 C2H4(g) + 4 CO(g) + 10 CH3(g) + 5 CH4(g)", "electronic energy, and free energy at 200, 300 and 400 °C with each gas at 1 bar, in eV": {"rev-vdW-DF2": [13.2, 7.81, 6.65, 5.54], "r²SCAN+rVV10": [11.1, 5.7, 4.54, 3.43], "optB88-vdW": [13.32, 7.92, 6.76, 5.65], "RPBE": [11.06, 5.66, 4.5, 3.39]}, "agreement": "The functionals agree on the sign at 300 °C, where they differ by up to 2.26 eV, or 40% of its mean size.", "by_other_methods": {"about": "Enthalpy at 298 K, partly from measurement. The gases and the solid's free atoms are in each method, in Gaussians, with rev-vdW-DF2's vibrations. The atoms condense by their elements' measured enthalpies of sublimation (CRC Handbook, 2000), and a compound forms from its elements in rev-vdW-DF2. It has no spin–orbit coupling, whose lowering of a heavy atom would put deposition further downhill. No rate or simulation uses it. Against the tabulated enthalpies of 12 reductions of gaseous halides and oxides by H₂, the mean absolute error was 0.46 eV (20% of the mean size) in ωB97M-V, 0.55 (23%) in ωB97M(2) and 0.35 (15%) in CCSD(T). So ωB97M-V missed our pass mark (0.5 eV and 15%). On the 26 reactions by which the slabs' methods were checked, the mean absolute error was 0.72 eV (21% of the mean size) in ωB97M-V, 0.85 (25%) in ωB97M(2) and 0.32 (9.4%) in CCSD(T). On the 3 that burn ligands, the mean absolute error was 1.68 eV (2.7% of the mean size) in ωB97M-V, 1.68 (2.7%) in ωB97M(2) and 0.32 (2.1%) in CCSD(T) (on the 1 that gave a value). No scored case had Rh or Ir. The double hybrid ωB97M(2) can break down on Ni and Co complexes: it gives 4.0 eV for Ni(CO)4 → Ni + 4 CO, over twice CCSD(T)'s 1.9. No scored case had Co.", "enthalpy_at_25_°C_eV": {"ωB97M-V": 10.1, "ωB97M(2)": 16.11}}}, "doses": [{"dose": "CoCp(CO)2", "sum": "2 CoCp(CO)2(g) + 2 Al* → 2 CoAl(s) + 2 CCHCHCC* + 4 CO(g) + 3 H2(g)", "steps": [{"step": "CoCp(CO)2(g) → CoCp(CO)2*", "times": "2", "rev-vdW-DF2": [-2.89, 0.0, 3.8, 3.7, 3.7], "r²SCAN+rVV10": [-3.22, 0.0, 3.8, 3.7, 3.7], "optB88-vdW": [-2.83, 0.0, 3.8, 3.7, 3.7], "RPBE": [-1.26, 0.0, 3.8, 3.7, 3.7]}, {"step": "CoCp(CO)2* → CoCp(CO)* + CO*", "times": "2", "rev-vdW-DF2": [-0.75, 0.03, 11.9, 11.9, 12.0], "r²SCAN+rVV10": [-0.96, 0.0, 12.3, 12.2, 12.2], "optB88-vdW": [-0.72, 0.02, 12.0, 12.0, 12.1], "RPBE": [-0.81, 0.04, 11.8, 11.9, 11.9], "bonds_at_the_saddle": "Co–C 2.32 Å", "log10_prefactor": 12.2}, {"step": "CoCp(CO)* → Co(Cp)* + CO*", "times": "2", "rev-vdW-DF2": [-0.31, 0.22, 11.0, 11.5, 11.8], "r²SCAN+rVV10": [-0.21, 0.28, 10.3, 10.9, 11.3], "optB88-vdW": [-0.36, 0.17, 11.5, 11.8, 12.1], "RPBE": [-0.76, 0.0, 13.0, 13.1, 13.1], "bonds_at_the_saddle": "Co–C 2.48 Å", "log10_prefactor": 13.4}, {"step": "Co(Cp)* → Co(cyclo[CCHCHCHCH])* + H*", "times": "2", "rev-vdW-DF2": [0.32, 1.04, 2.7, 4.3, 5.5], "r²SCAN+rVV10": [0.18, 1.01, 3.0, 4.6, 5.7], "optB88-vdW": [0.46, 1.2, 0.9, 2.9, 4.3], "RPBE": [0.63, 1.37, -0.8, 1.5, 3.0], "bonds_at_the_saddle": "C–H 1.55 Å", "log10_prefactor": 13.5}, {"step": "Co(cyclo[CCHCHCHCH])* → Co* + cyclo[CCHCHCHCH]*", "times": "2", "rev-vdW-DF2": [0.59, 0.78, 5.4, 6.8, 7.7], "r²SCAN+rVV10": [1.8, 3.8, 5.2], "optB88-vdW": [0.52, 0.71, 6.2, 7.4, 8.3], "RPBE": [0.69, 0.83, 4.8, 6.3, 7.4], "bonds_at_the_saddle": "Co–C 2.81 Å", "log10_prefactor": 13.6}, {"step": "cyclo[CCHCHCHCH]* → cyclo[CCCHCHCH]* + H*", "times": "2", "rev-vdW-DF2": [-0.44, 0.43, 9.9, 10.5, 10.9], "r²SCAN+rVV10": [-0.65, 0.28, 11.4, 11.8, 12.0], "optB88-vdW": [-0.42, 0.46, 9.5, 10.2, 10.7], "RPBE": [-0.54, 0.31, 11.1, 11.5, 11.8], "bonds_at_the_saddle": "C–H 1.50 Å", "log10_prefactor": 14.3}, {"step": "cyclo[CCCHCHCH]* → CCHCHCHC*", "times": "2", "rev-vdW-DF2": [-1.17, 0.49, 8.0, 8.8, 9.5], "r²SCAN+rVV10": [-1.2, 0.56, 7.2, 8.2, 8.9], "optB88-vdW": [0.48, 8.1, 8.9, 9.5], "RPBE": [-1.21, 0.55, 7.4, 8.3, 9.0], "bonds_at_the_saddle": "C–C 2.10 Å", "log10_prefactor": 13.2}, {"step": "CCHCHCHC* → CCHCHCC* + H*", "times": "2", "rev-vdW-DF2": [0.36, 1.83, -4.7, -1.6, 0.6], "r²SCAN+rVV10": [0.25, 1.78, -4.2, -1.1, 1.0], "optB88-vdW": [0.44, 1.93, -5.7, -2.4, -0.1], "RPBE": [0.56, 2.08, -7.3, -3.7, -1.2], "bonds_at_the_saddle": "C–H 1.55 Å", "log10_prefactor": 14.5}, {"step": "CO* → CO(g)", "times": "4", "rev-vdW-DF2": [2.3, 2.3, -7.9, -3.8, -0.9], "r²SCAN+rVV10": [2.53, 2.53, -10.3, -5.8, -2.6], "optB88-vdW": [2.23, 2.23, -7.1, -3.2, -0.4], "RPBE": [1.9, 1.9, -3.6, -0.3, 2.1], "log10_prefactor": 16.4}, {"step": "2 H* → H2*, with no saddle by assumption", "times": "3", "note": "Many starts of H2* fell apart as they relaxed on the learned potential PET-MAD, so the simulation lets it split and rejoin with no saddle, beside any path that has one. DFT didn't test that.", "reaction_energy_eV": {"rev-vdW-DF2": 1.43, "r²SCAN+rVV10": 1.67, "optB88-vdW": 1.3, "RPBE": 1.2}}, {"step": "H2* → H2(g)", "times": "3", "rev-vdW-DF2": [0.04, 0.04, 11.6, 11.5, 11.4], "r²SCAN+rVV10": [0.04, 0.04, 11.7, 11.6, 11.5], "optB88-vdW": [0.05, 0.05, 11.5, 11.4, 11.3], "RPBE": [0.0, 0.0, 12.1, 11.9, 11.8], "log10_prefactor": 11.9}, {"step": "Co* → Co(s)", "times": "2", "note": "r²SCAN+rVV10's energy is left out, since the adatom's borrowed change with spin wouldn't cancel against the solid's own. That functional's simulation still uses it.", "reaction_energy_eV": {"rev-vdW-DF2": -0.96, "optB88-vdW": -0.91, "RPBE": -0.7}}, {"step": "2/5 Co(s) + Al* → 1/5 Co2Al5(s)", "times": "5", "reaction_energy_eV": {"rev-vdW-DF2": -0.08, "r²SCAN+rVV10": -0.03, "optB88-vdW": -0.06, "RPBE": -0.26}}, {"step": "1/3 Co2Al5(s) → 2/3 CoAl(s) + Al*", "times": "3", "reaction_energy_eV": {"rev-vdW-DF2": -0.29, "r²SCAN+rVV10": -0.3, "optB88-vdW": -0.31, "RPBE": -0.08}}]}, {"dose": "Al(CH3)3", "sum": "5 Al(CH3)3(g) → 5 Al(CH3)* + 10 CH3(g)", "steps": [{"step": "Al(CH3)3(g) → Al(CH3)3*", "times": "5", "rev-vdW-DF2": [-1.33, 0.0, 5.0, 4.9, 4.9], "r²SCAN+rVV10": [-1.7, 0.0, 5.0, 4.9, 4.9], "optB88-vdW": [-1.21, 0.0, 5.0, 4.9, 4.9], "RPBE": [-0.18, 0.0, 0.6, 0.4, 0.4]}, {"step": "Al(CH3)3* → Al(CH3)2* + CH3*, with no saddle by assumption", "times": "5", "note": "Many starts of Al(CH3)3* fell apart as they relaxed on the learned potential PET-MAD, so the simulation lets it split and rejoin with no saddle, beside any path that has one. DFT didn't test that.", "reaction_energy_eV": {"rev-vdW-DF2": -0.59, "r²SCAN+rVV10": -0.49, "optB88-vdW": -0.59, "RPBE": -0.69}}, {"step": "Al(CH3)2* → Al(CH3)* + CH3*", "times": "5", "note": "Its lowest proposed path had no saddle. Any further barrier is the height of a pose on that path over the lowest one.", "rev-vdW-DF2": [-0.71, 0.0, 13.0, 12.8, 12.6], "r²SCAN+rVV10": [-0.95, 0.0, 13.0, 13.1, 13.1], "optB88-vdW": [-0.56, 0.0, 12.2, 12.0, 11.9], "RPBE": [-0.51, 0.0, 11.5, 11.5, 11.5], "log10_prefactor": 12.8}, {"step": "CH3* → CH3(g)", "times": "10", "rev-vdW-DF2": [2.3, 2.3, -7.2, -3.0, -0.2], "r²SCAN+rVV10": [2.32, 2.32, -7.3, -3.2, -0.3], "optB88-vdW": [2.18, 2.18, -5.8, -1.9, 0.8], "RPBE": [1.69, 1.69, -0.7, 2.3, 4.4], "log10_prefactor": 17.2}]}, {"dose": "H2", "sum": "2 CoAl(s) + 5 Al(CH3)* + 2 CCHCHCC* + 21/2 H2(g) → Co2Al5(s) + 2 Al* + 2 CH3CHCH2(g) + 2 C2H4(g) + 5 CH4(g)", "steps": [{"step": "CCHCHCC* → CHCC* + CHC*", "times": "2", "rev-vdW-DF2": [1.02, 1.66, -4.3, -1.4, 0.7], "r²SCAN+rVV10": [0.87, 1.53, -3.0, -0.3, 1.7], "optB88-vdW": [1.03, 1.71, -5.0, -1.9, 0.3], "RPBE": [1.35, 1.89, -6.9, -3.5, -1.1], "bonds_at_the_saddle": "C–C 2.17 Å", "log10_prefactor": 13.2}, {"step": "H2(g) → H2*", "times": "21/2", "rev-vdW-DF2": [-0.04, 0.0, 5.8, 5.7, 5.7], "r²SCAN+rVV10": [-0.04, 0.0, 5.8, 5.7, 5.7], "optB88-vdW": [-0.05, 0.0, 5.8, 5.7, 5.7], "RPBE": [0.0, 0.0, 5.8, 5.7, 5.7]}, {"step": "Al(CH3)* → Al* + CH3*", "times": "5", "rev-vdW-DF2": [0.53, 1.29, -1.5, 0.8, 2.4], "r²SCAN+rVV10": [0.5, 1.38, -2.5, 0.0, 1.7], "optB88-vdW": [0.64, 1.37, -2.4, 0.1, 1.8], "RPBE": [0.96, 1.66, -5.5, -2.5, -0.4], "bonds_at_the_saddle": "Al–C 2.38 Å", "log10_prefactor": 12.1}, {"step": "2/3 CoAl(s) + Al* → 1/3 Co2Al5(s)", "times": "3", "reaction_energy_eV": {"rev-vdW-DF2": 0.29, "r²SCAN+rVV10": 0.3, "optB88-vdW": 0.31, "RPBE": 0.08}}, {"step": "H2* → 2 H*, with no saddle by assumption", "times": "21/2", "note": "Many starts of H2* fell apart as they relaxed on the learned potential PET-MAD, so the simulation lets it split and rejoin with no saddle, beside any path that has one. DFT didn't test that.", "reaction_energy_eV": {"rev-vdW-DF2": -1.43, "r²SCAN+rVV10": -1.67, "optB88-vdW": -1.3, "RPBE": -1.2}}, {"step": "CHCC* + H* → CH2CC*", "times": "2", "rev-vdW-DF2": [-0.03, 0.8, 4.1, 5.7, 6.7], "r²SCAN+rVV10": [0.09, 0.86, 3.5, 5.1, 6.3], "optB88-vdW": [-0.1, 0.85, 3.6, 5.2, 6.3], "RPBE": [-0.39, 0.74, 4.8, 6.2, 7.2], "bonds_at_the_saddle": "C–H 1.62 Å", "log10_prefactor": 12.7}, {"step": "CH2CC* + H* → CH3CC*", "times": "2", "rev-vdW-DF2": [-0.12, 0.87, 3.2, 4.8, 5.9], "r²SCAN+rVV10": [-0.1, 0.9, 2.9, 4.5, 5.7], "optB88-vdW": [-0.16, 0.89, 3.1, 4.7, 5.8], "RPBE": [-0.19, 0.97, 2.2, 4.0, 5.2], "bonds_at_the_saddle": "C–H 1.59 Å", "log10_prefactor": 12.5}, {"step": "CH3CC* + H* → CH3CCH*", "times": "2", "rev-vdW-DF2": [-0.12, 0.87, 3.9, 5.5, 6.7], "r²SCAN+rVV10": [-0.15, 0.93, 3.2, 5.0, 6.2], "optB88-vdW": [-0.15, 0.88, 3.7, 5.4, 6.5], "RPBE": [-0.07, 0.88, 3.8, 5.5, 6.6], "bonds_at_the_saddle": "C–H 1.55 Å", "log10_prefactor": 13.2}, {"step": "CH3CCH* + H* → CH3CHCH*", "times": "2", "rev-vdW-DF2": [0.77, 1.32, -1.3, 1.2, 2.9], "r²SCAN+rVV10": [0.97, 1.51, -3.3, -0.5, 1.5], "optB88-vdW": [0.71, 1.29, -1.0, 1.5, 3.2], "RPBE": [0.61, 1.29, -1.0, 1.4, 3.1], "bonds_at_the_saddle": "C–H 1.51 Å", "log10_prefactor": 12.8}, {"step": "CH3CHCH* + H* → CH3CHCH2*", "times": "2", "rev-vdW-DF2": [0.23, 0.5, 7.5, 8.5, 9.1], "r²SCAN+rVV10": [0.25, 0.52, 7.3, 8.3, 9.0], "optB88-vdW": [0.21, 0.52, 7.3, 8.3, 9.0], "RPBE": [0.21, 0.52, 7.3, 8.3, 9.1], "bonds_at_the_saddle": "C–H 1.68 Å", "log10_prefactor": 12.9}, {"step": "CH3CHCH2* → CH3CHCH2(g)", "times": "2", "rev-vdW-DF2": [1.39, 1.39, 3.3, 5.8, 7.6], "r²SCAN+rVV10": [1.67, 1.67, 0.3, 3.4, 5.5], "optB88-vdW": [1.25, 1.25, 4.8, 7.0, 8.6], "RPBE": [0.44, 0.44, 13.0, 13.1, 13.1], "log10_prefactor": 18.0}, {"step": "CHC* + H* → CH2C*", "times": "2", "rev-vdW-DF2": [0.02, 0.92, 3.8, 5.5, 6.7], "r²SCAN+rVV10": [0.06, 0.96, 3.3, 5.1, 6.4], "optB88-vdW": [0.0, 0.95, 3.4, 5.2, 6.5], "RPBE": [-0.16, 0.81, 4.9, 6.4, 7.5], "bonds_at_the_saddle": "C–H 1.48 Å", "log10_prefactor": 13.6}, {"step": "CH2C* + H* → CH2CH*", "times": "2", "rev-vdW-DF2": [0.51, 0.88, 3.4, 5.1, 6.2], "r²SCAN+rVV10": [0.62, 1.01, 2.1, 4.0, 5.3], "optB88-vdW": [0.47, 0.86, 3.6, 5.2, 6.4], "RPBE": [0.46, 0.91, 3.1, 4.8, 6.0], "bonds_at_the_saddle": "C–H 1.58 Å", "log10_prefactor": 12.8}, {"step": "CH2CH* + H* → C2H4*", "times": "2", "rev-vdW-DF2": [0.2, 0.5, 7.4, 8.4, 9.1], "r²SCAN+rVV10": [0.22, 0.52, 7.3, 8.3, 9.0], "optB88-vdW": [0.18, 0.52, 7.3, 8.3, 9.0], "RPBE": [0.16, 0.51, 7.4, 8.3, 9.0], "bonds_at_the_saddle": "C–H 1.70 Å", "log10_prefactor": 12.8}, {"step": "C2H4* → C2H4(g)", "times": "2", "rev-vdW-DF2": [1.4, 1.4, 2.4, 5.0, 6.7], "r²SCAN+rVV10": [1.69, 1.69, -0.7, 2.4, 4.5], "optB88-vdW": [1.25, 1.25, 4.0, 6.3, 7.8], "RPBE": [0.61, 0.61, 10.8, 11.9, 12.6], "log10_prefactor": 17.2}, {"step": "CH3* + H* → CH4*", "times": "5", "rev-vdW-DF2": [0.46, 1.06, 2.0, 4.1, 5.6], "r²SCAN+rVV10": [0.7, 1.21, 0.3, 2.7, 4.4], "optB88-vdW": [0.29, 1.0, 2.6, 4.6, 6.0], "RPBE": [-0.03, 0.9, 3.7, 5.5, 6.7], "bonds_at_the_saddle": "C–H 1.51 Å", "log10_prefactor": 13.4}, {"step": "CH4* → CH4(g)", "times": "5", "rev-vdW-DF2": [0.12, 0.12, 11.6, 11.6, 11.6], "r²SCAN+rVV10": [0.13, 0.13, 11.5, 11.5, 11.5], "optB88-vdW": [0.15, 0.15, 11.2, 11.3, 11.3], "RPBE": [-0.05, 0.0, 13.0, 13.1, 12.8], "log10_prefactor": 12.6}]}]}, "competing_reactions": {"fastest_steps_of_each_reactant_and_ligand": {"CoCp(CO)2*": [{"step": "CoCp(CO)2* → Co(cyclo[CCHCHCHCH])(CO)2* + H*", "rev-vdW-DF2": [-0.42, 0.25, 12.1, 12.2, 12.3], "r²SCAN+rVV10": [-0.61, 0.08, 13.0, 13.1, 13.1], "optB88-vdW": [-0.24, 0.45, 10.0, 10.4, 10.8], "RPBE": [-0.07, 0.6, 8.3, 9.1, 9.6], "bonds_at_the_saddle": "C–H 1.53 Å", "log10_prefactor": 14.4}, {"step": "CoCp(CO)2* → CoCp(CO)* + CO*", "values": "as above"}, {"step": "CoCp(CO)2* → Co(CO)2* + (Cp)*", "note": "Its top is the highest of several saddles. In DFT further bonds parted beyond its top.", "rev-vdW-DF2": [0.04, 0.75, 5.2, 6.5, 7.4], "r²SCAN+rVV10": [0.0, 0.72, 5.6, 6.8, 7.6], "optB88-vdW": [0.19, 0.85, 4.2, 5.7, 6.7], "RPBE": [0.23, 2.8, 4.5, 5.7], "bonds_at_the_saddle": "Co–C 4.26 Å", "log10_prefactor": 13.1}, {"step": "CoCp(CO)2* → CoCp(CO)2(g)", "rev-vdW-DF2": [2.89, 2.89, -11.8, -6.5, -2.9], "r²SCAN+rVV10": [3.22, 3.22, -15.3, -9.4, -5.3], "optB88-vdW": [2.83, 2.83, -11.1, -6.0, -2.4], "RPBE": [1.26, 1.26, 5.6, 7.8, 9.3], "log10_prefactor": 18.9}], "Al(CH3)3*": [{"step": "Al(CH3)3* → Al(CH3)2* + CH3*", "note": "Its top is the highest of several saddles.", "rev-vdW-DF2": [-0.59, 0.06, 11.9, 12.0, 12.0], "r²SCAN+rVV10": [-0.49, 0.08, 11.6, 11.8, 11.8], "optB88-vdW": [-0.59, 0.08, 11.6, 11.7, 11.8], "RPBE": [-0.69, 0.09, 11.5, 11.7, 11.8], "bonds_at_the_saddle": "Al–C 2.30 Å", "log10_prefactor": 12.5}, {"step": "Al(CH3)3* → Al(CH3)3(g)", "rev-vdW-DF2": [1.33, 1.33, 5.2, 7.5, 9.0], "r²SCAN+rVV10": [1.7, 1.7, 1.2, 4.2, 6.3], "optB88-vdW": [1.21, 1.21, 6.4, 8.5, 9.9], "RPBE": [0.18, 0.18, 13.0, 13.1, 13.1], "log10_prefactor": 19.1}], "H2*": [{"step": "H2* → H2(g)", "values": "as above"}, {"step": "H2* → 2 H*", "rev-vdW-DF2": [-1.43, 0.07, 10.5, 10.5, 10.6], "r²SCAN+rVV10": [-1.67, 0.01, 11.1, 11.1, 11.1], "optB88-vdW": [-1.3, 0.08, 10.3, 10.4, 10.5], "RPBE": [-1.2, 0.15, 9.6, 9.8, 10.0], "bonds_at_the_saddle": "H–H 0.76 Å", "log10_prefactor": 11.1}], "(Cp)*": [{"step": "(Cp)* → cyclo[CCHCHCHCH]* + H*", "rev-vdW-DF2": [0.2, 0.78, 6.6, 7.9, 8.8], "r²SCAN+rVV10": [0.3, 0.87, 5.7, 7.1, 8.1], "optB88-vdW": [0.15, 0.74, 7.0, 8.2, 9.1], "RPBE": [0.2, 0.66, 7.9, 8.9, 9.7], "bonds_at_the_saddle": "C–H 1.69 Å", "log10_prefactor": 14.7}], "CO*": [{"step": "CO* → CO(g)", "values": "as above"}, {"step": "CO* → C* + O*", "rev-vdW-DF2": [0.25, 1.95, -8.1, -4.6, -2.2], "r²SCAN+rVV10": [0.12, 2.02, -9.0, -5.3, -2.8], "optB88-vdW": [0.19, 1.94, -8.1, -4.6, -2.2], "RPBE": [0.82, 2.34, -12.3, -8.1, -5.1], "bonds_at_the_saddle": "C–O 1.75 Å", "log10_prefactor": 12.5}], "CH3*": [{"step": "CH3* → CH2* + H*", "rev-vdW-DF2": [-0.11, 0.39, 9.9, 10.5, 10.9], "r²SCAN+rVV10": [-0.19, 0.43, 9.5, 10.2, 10.6], "optB88-vdW": [-0.01, 0.43, 9.4, 10.1, 10.6], "RPBE": [-0.02, 0.44, 9.4, 10.1, 10.5], "bonds_at_the_saddle": "C–H 1.72 Å", "log10_prefactor": 13.9}, {"step": "CH3* → CH3(g)", "values": "as above"}]}, "the_precursor_alone": {"about": "One dose and purge of the precursor on the clean face at 400 °C, in rev-vdW-DF2's simulation.", "gases_given_off_less_taken_up_per_nm2": {"CO(g)": 8.9, "H2(g)": 6.6, "CoCp(CO)2(g)": -4.4}, "left_on_each_nm2": {"CCHCHCC*": 4.4, "Co*": 0.3}, "one_of_its_routes": "CoCp(CO)2(g) → Co(s) + CCHCHCC* + 2 CO(g) + 3/2 H2(g)", "steps": [{"step": "CoCp(CO)2(g) → CoCp(CO)2*", "values": "as above"}, {"step": "CoCp(CO)2* → CoCp(CO)* + CO*", "values": "as above"}, {"step": "CoCp(CO)* → Co(Cp)* + CO*", "values": "as above"}, {"step": "Co(Cp)* → Co(cyclo[CCHCHCHCH])* + H*", "values": "as above"}, {"step": "Co(cyclo[CCHCHCHCH])* → Co* + cyclo[CCHCHCHCH]*", "values": "as above"}, {"step": "cyclo[CCHCHCHCH]* → cyclo[CCCHCHCH]* + H*", "values": "as above"}, {"step": "cyclo[CCCHCHCH]* → CCHCHCHC*", "values": "as above"}, {"step": "CCHCHCHC* → CCHCHCC* + H*", "values": "as above"}, {"step": "CO* → CO(g)", "times": "2", "values": "as above"}, {"step": "2 H* → H2*, with no saddle by assumption", "times": "3/2", "values": "as above"}, {"step": "H2* → H2(g)", "times": "3/2", "values": "as above"}, {"step": "Co* → Co(s)", "values": "as above"}]}, "by_thermodynamics": {"about": "Each reactant's most favourable overall reaction by itself or with the film, whatever its rate, among the calculated solids and this network's gases, by rev-vdW-DF2's free energy at 300 °C.", "CoCp(CO)2": {"reaction": "4/3 CoAl(s) + CoCp(CO)2(g) → 2/3 Al2O3(s) + 7/3 Co(s) + 23/4 C(s) + 5/4 CH4(g)", "electronic energy, and free energy at 200, 300 and 400 °C with each gas at 1 bar, in eV": {"rev-vdW-DF2": [-8.32, -7.83, -7.73, -7.62], "r²SCAN+rVV10": [-9.39, -8.9, -8.8, -8.69], "optB88-vdW": [-8.74, -8.26, -8.15, -8.04], "RPBE": [-6.09, -5.61, -5.51, -5.4]}, "agreement": "The functionals agree on the sign at 300 °C, where they differ by up to 3.29 eV, or 44% of its mean size."}, "Al(CH3)3": {"reaction": "Al(CH3)3(g) → 1/4 Al4C3(s) + 9/4 CH4(g)", "electronic energy, and free energy at 200, 300 and 400 °C with each gas at 1 bar, in eV": {"rev-vdW-DF2": [-1.58, -1.92, -1.98, -2.05], "r²SCAN+rVV10": [-1.71, -2.04, -2.11, -2.17], "optB88-vdW": [-1.54, -1.87, -1.94, -2.01], "RPBE": [-1.28, -1.62, -1.69, -1.75]}, "agreement": "The functionals agree on the sign at 300 °C, where they differ by up to 0.42 eV, or 22% of its mean size."}, "H2": "none"}, "decomposition_in_the_gas": {"method": "Single points in Gaussian bases in our DFT code, on PBE0-D3(BJ) structures, for the single steps that a search with the learned potential OrbMol-v2 found likeliest. Saddles have transition-state theory's rates, and bonds that break without one a ceiling, from rejoining at every collision. The rates are for 10 Pa of the vapour in 100 Pa of N2, and are forward ones alone, so less is lost where the products rejoin. Surfaces, chains and routes of several steps aren't counted, and can be far faster. Against 5 measured rates of silanes' and aluminium alkyls' eliminations at high pressure, the rates were off by a mean factor of 18.1 in ωB97M-V, 19.8 in PBE0-D3(BJ) and 86.0 in r²SCAN-D4. As free-energy barriers, in ωB97M-V, 8 differences between them of over 0.2 eV (0.68 on average) were 29% off, and 100% had the right sign. So ωB97M-V missed our pass mark (tenfold, with differences under 50% off and 85% right in sign). No transition metal's rate was checked, nor the slowing at low pressure. These rates aren't in the simulation.", "CoCp(CO)2": {"fastest_at_400_°C": "CoCp(CO)2 → CoCp(CO) + CO", "doubts": ["Some of these results are doubtful; see the notes after them."], "log10 of a ceiling on the calculated channels' forward rate per second at 200, 300 and 400 °C": {"ωB97M-V": [4.1, 5.4, 6.0], "PBE0-D3(BJ)": [2.8, 4.5, 5.5], "r²SCAN-D4": [-2.6, 1.0, 3.4], "ωB97M(2)": [-14.5, -8.8, -4.8], "CCSD(T)": [-1.1, 2.2, 4.2]}, "notes_on_the_results": {"doubts": ["The fastest channel, CoCp(CO)2 → CoCp(CO) + CO, needs a change of spin, so its real rate may be lower by many powers of ten.", "ωB97M-V's energy of CoCp(CO)2 → CoCp(CO) + CO is 66 kJ/mol below CCSD(T)'s 187 (both electronic), so the main value is unsure.", "The energy of CoCp(CO)2 → CoCp(CO) + CO by ωB97M(2) lies 108 kJ/mol outside the other functionals' 121 to 201 (all electronic). Either side may be wrong."]}}, "Al(CH3)3": {"fastest_at_400_°C": "Al(CH3)3 → Al(CH3)2 + CH3", "log10 of a ceiling on the calculated channels' forward rate per second at 200, 300 and 400 °C": {"ωB97M-V": [-21.6, -14.8, -9.9], "PBE0-D3(BJ)": [-18.9, -12.6, -8.1], "r²SCAN-D4": [-17.6, -11.4, -7.1], "ωB97M(2)": [-21.1, -14.3, -9.6], "CCSD(T)": [-20.3, -13.7, -9.0]}}, "H2": {"fastest_at_400_°C": "H2 → 2 H", "log10 of a ceiling on the calculated channels' forward rate per second at 200, 300 and 400 °C": {"ωB97M-V": [-39.8, -31.6, -25.8], "PBE0-D3(BJ)": [-38.0, -30.1, -24.5], "r²SCAN-D4": [-39.4, -31.3, -25.6], "ωB97M(2)": [-39.8, -31.6, -25.8], "CCSD(T)": [-40.2, -31.9, -26.1]}}}}, "simulated_growth": {"about": "Simulated every 25 °C. Growth is the metal's atoms a nm² in the last cycle, and counts from 0.15. It's unlimited, as in chemical vapour deposition, if it's over 30 or if a dose of the precursor by itself still deposits over a quarter as much after 200 to 1,900 s of it, on the shared steps, which lack any traps or routes that this cycle's add. That deposit may then still be changing, by tenfold or more. What one reactant deposits otherwise is named at about that share, and etching is a net loss of the metal. Such rates assume an endless supply of gas. Self-limited growth needn't be saturated, since the cycle may clear the residues that stop a reactant by itself. A window is where growth is self-limited, the metal's share of the deposit is within 9 at.% of the film's, the precursor doesn't go on depositing with its residues, and no foreign solid is named. One is named only if it's favoured at the end of every dose (in unlimited growth, of the precursor's), among the elements and the incomplete set of compounds, nearly all binary, that were calculated. The face also has to hold over one atom a nm² of each of its foreign elements, even if only in whole ligands, so a solid may be favoured within a window too. Of several, the one that gains most for each of its atoms is named, though another may be more stable. Where the cycles swing, and no solid passes that test in all of them, one that passes it in over half of them is named. Wherever growth passed those tests as self-limited, up to five cycles were also run with the precursor's dose 100 times as long, and likewise with that of any co-reactant with Al or Zn. The precursor's part of a deposit is its metal, and that co-reactant's is all the rest. Unless that part was then under 4.5 atoms a nm², or under 7.5 times the usual growth, whole runs followed with the dose 10 and 100 times as long, and one that swings gives its mean. A rise from one length to the next is steep if each usual dose's length adds over 0.15 atoms a nm², and over a quarter of the usual growth. Growth doesn't count as self-limited where that part passes 45 atoms a nm² (80 for the precursor on a metal, with a co-reactant of Si or B, or with one of Al or Zn where the precursor alone deposits under 0.15) with or after a steep rise, even if it then levels off. Where the hundredfold dose gave under 45, but over 13.5 and over 22.5 times the usual growth, a dose 1,000 times as long was run too, which counts only if its own rise is steep. All those runs start from the clean face, which a longer dose can poison sooner, so a rise can be missed. The amounts are given up to 400 °C, and not for the further runs. All four functionals put every checked deposition from a halide, a carbonyl or RuO4 too far uphill, by about half of its enthalpy's mean size, so a lack of growth, or etching, may be false even where they agree.", "doubt": "The precursor's carbon has no sink in the model's main runs, so any that stays shuts the face, and limits the growth by assumption. A lack of deposition by the precursor alone, or a window's upper end, is therefore no sign that it's stable. In the other limit, if its carbon can also become graphite with no barrier, which may be too easy, the precursor alone first goes on depositing at 350 °C in rev-vdW-DF2. Only bare C atoms and chains become graphite, so any other fragments can jam the face, and delay that by over 100 K. At 325 °C in r²SCAN+rVV10, where no growth is given, Co starts to deposit within 200 more cycles, though perhaps not as the pure film. A functional was run so long at one temperature at most, so growth may start late at others too. At 375 °C in rev-vdW-DF2; 400 °C in optB88-vdW the cycles don't settle, but swing, and their mean is given. Such swings need the model's uniform layer, and may not be real. In rev-vdW-DF2 at 375 °C a dose converts or removes nearly all of the main solid in the one layer within reach, so with a deeper reach it might go on.", "rev-vdW-DF2": {"outcomes": {"50 to 125 °C": "no growth of CoAl, with solid Al2O3 favoured", "150 to 200 °C": "no growth of CoAl, with solid C favoured", "225 °C": "no growth of CoAl", "250 to 300 °C": "no growth of CoAl, with solid C favoured", "325 to 350 °C": "self-limited growth, off the film's composition, with solid C favoured", "375 °C": "self-limited growth, off the film's composition, with solid C favoured; a dose converts or removes nearly all of the main solid within reach, so the amounts may depend on that assumed depth", "400 to 425 °C": "self-limited growth, with solid C favoured", "450 °C": "self-limited growth, off the film's composition, with solid C favoured", "475 to 650 °C": "self-limited growth, off the film's composition"}, "°C": [100, 150, 200, 250, 300, 350, 400], "Co in a cycle": [0.011, 0, 0.0055, 0, 0, 0.79, 1.6], "Al in a cycle": [0, 0, 0.0055, 0.015, 0, 2.1, 2.0], "Co from the precursor alone, with no sink for its carbon": [0, 0, 0, 0, 0, 0, 0], "Co from the precursor alone, if its residues can form solids, and its carbon graphite, with no barrier": [0, 0, 0, 0, 0, 0.34, 4.4], "where_the_layer_swings_from_cycle_to_cycle_so_that_the_last_ones'_mean_is_given": "375 °C", "C left in broken ligands by its first dose": [12, 12, 15, 22, 22, 22, 22], "at_300_°C_where_the_cycles_give_no_growth": {"left_on_each_nm2": {"Al(CH3)*": 6.6, "CCHCHCHC*": 3.8, "Al*": 1.9, "CCHCHCC*": 0.55}, "most_limiting_step": "cyclo[CCHCHCHCH]* + H* → (Cp)*, in the dose and purge of H2. Its barrier on the bare face is 0.58 eV. Made ten times faster both ways, it raises the growth a few cycles later from 6.3e-05 to 0.00043, the most of 29 tried that pile up no residue. Over the last 20 of 200 more cycles the mean growth is 0.00074 with that haste, and 0.00015 without."}}, "r²SCAN+rVV10": {"°C": [100, 150, 200, 250, 300, 350, 400], "Co in a cycle": [0, 0, 0.0077, 0, 0, 1.0, 3.0], "Al in a cycle": [0, 0, 0.015, 0, 0, 3.6, 5.1], "Co from the precursor alone, with no sink for its carbon": [0, 0, 0, 0, 0, 0, 0], "Co from the precursor alone, if its residues can form solids, and its carbon graphite, with no barrier": [0, 0, 0, 0, 0, 4.4, 4.5], "still_changing_in_the_last_cycle": "200 °C", "C left in broken ligands by its first dose": [12, 11, 12, 15, 22, 22, 22], "at_325_°C_where_the_cycles_give_no_growth": {"left_on_each_nm2": {"Al(CH3)*": 7.0, "Al*": 7.0, "CCHCHCC*": 3.0, "CCHCHCHC*": 1.4}, "Co in a cycle, as the mean of the last 20 of 200 more": 0.92}}, "optB88-vdW": {"outcomes": {"50 to 100 °C": "no growth of CoAl, with solid Al2O3 favoured", "125 to 175 °C": "no growth of CoAl, with solid C favoured", "200 °C": "no growth of CoAl", "225 to 350 °C": "no growth of CoAl, with solid C favoured", "375 to 425 °C": "self-limited growth, off the film's composition, with solid C favoured", "450 to 475 °C": "self-limited growth, with solid C favoured", "500 to 650 °C": "self-limited growth"}, "°C": [100, 150, 200, 250, 300, 350, 400], "Co in a cycle": [0.0074, 0, 0, 0, 0, 0.13, 0.86], "Al in a cycle": [0, 0.017, 0, 0.019, 0, 0.32, 2.6], "Co from the precursor alone, with no sink for its carbon": [0.0071, 0, 0, 0, 0, 0, 0], "Co from the precursor alone, if its residues can form solids, and its carbon graphite, with no barrier": [0.0071, 0, 0, 0, 0, 0, 4.1], "still_changing_in_the_last_cycle": "125, 175 to 200, 275 and 350 °C", "where_the_layer_swings_from_cycle_to_cycle_so_that_the_last_ones'_mean_is_given": "400 to 425 °C", "C left in broken ligands by its first dose": [7.4, 7.3, 19, 22, 22, 22, 22], "at_350_°C_where_the_cycles_give_no_growth": {"left_on_each_nm2": {"Al*": 14, "Al(CH3)*": 5.8, "CCHCHCHC*": 2.9, "CCHCHCC*": 1.1}, "most_limiting_step": "CCHCHCC* → CHCC* + CHC*, in the dose and purge of H2. Its barrier on the bare face is 1.71 eV. Made ten times faster both ways, it raises the growth a few cycles later from 0.13 to 0.55, the most of 28 tried that pile up no residue. Over the last 20 of 200 more cycles the mean growth is 0.49 with that haste, and 0.13 without."}}, "RPBE": {"outcomes": {"50 °C": "no growth of CoAl, with solid C favoured", "75 to 100 °C": "no growth of CoAl, with solid Al2O3 favoured", "125 to 375 °C": "no growth of CoAl, with solid C favoured", "400 °C": "self-limited growth, off the film's composition, with solid C favoured", "425 °C": "self-limited growth, off the film's composition, with solid C favoured; a dose converts or removes nearly all of the main solid within reach, so the amounts may depend on that assumed depth", "450 °C": "self-limited growth, with solid C favoured", "475 to 500 °C": "self-limited growth, off the film's composition, with solid C favoured", "525 to 650 °C": "self-limited growth, off the film's composition"}, "°C": [100, 150, 200, 250, 300, 350, 400], "Co in a cycle": [0, 0.0051, 0, 0, 0, 0, 0.61], "Al in a cycle": [0, 0, 0, 0.012, 0, 0, 2.9], "Co from the precursor alone, with no sink for its carbon": [0, 0.015, 0, 0, 0, 0, 0], "Co from the precursor alone, if its residues can form solids, and its carbon graphite, with no barrier": [0, 0.015, 0, 0, 0, 0.048, 0.54], "still_changing_in_the_last_cycle": "175 °C", "earlier_cycles_that_did_grow_where_the_last_doesn't,_if_ten_or_more": {"300 °C": 10, "325 °C": 10}, "C left in broken ligands by its first dose": [0, 0.24, 8.0, 14, 14, 14, 14], "at_375_°C_where_the_cycles_give_no_growth": {"left_on_each_nm2": {"Al*": 13, "Al(CH3)*": 4.4, "CCHCHCHC*": 4.0, "CCHCHCC*": 0.36}, "most_limiting_step": "CCHCHCC* → CHCC* + CHC*, in the dose and purge of H2. Its barrier on the bare face is 1.89 eV. Made ten times faster both ways, it raises the growth a few cycles later from 0.03 to 0.18, the most of 27 tried that pile up no residue. Over the last 20 of 200 more cycles the mean growth is 0.39 with that haste, and 0.03 without."}}, "rev-vdW-DF2, if every adsorbate crowds every other": {"50 to 225 °C": "no growth of CoAl", "250 to 375 °C": "no growth of CoAl, with solid C favoured", "400 to 450 °C": "self-limited growth, off the film's composition, with solid C favoured", "475 to 650 °C": "self-limited growth, off the film's composition"}}, "one_simulated_cycle": {"about": "The mean of the last 26 of the 100 cycles, which swing, of rev-vdW-DF2's simulation at 375 °C, on each nm². Only the largest amounts are given.", "doses": [{"dose": "CoCp(CO)2", "gases_given_off_less_taken_up": {"CO(g)": 2.7, "H2(g)": 2.0, "CoCp(CO)2(g)": -1.4}, "left_after_its_purge": {"Al*": 13, "CCHCHCC*": 1.9, "CCC*": 1.5, "CCHCC*": 1.4, "Al(CH3)*": 0.074}, "change_in_solids": {"CoAl(s)": 2.2, "Co2Al5(s)": -0.44}}, {"dose": "Al(CH3)3", "gases_given_off_less_taken_up": {"CH3(g)": 3.1, "Al(CH3)3(g)": -2.6, "H2(g)": 0.83, "C2H2(g)": 0.26, "CH4(g)": 0.0068}, "left_after_its_purge": {"Al*": 13, "Al(CH3)*": 4.0, "CCHCHCC*": 1.9, "CCC*": 1.6, "CCHCC*": 1.4}, "change_in_solids": {"CoAl(s)": 0.89, "Co2Al5(s)": -0.43}}, {"dose": "H2", "gases_given_off_less_taken_up": {"H2(g)": -6.6, "CH4(g)": 3.0, "C2H4(g)": 2.0, "CH3CHCH2(g)": 1.3, "CH3CCH(g)": 0.04}, "left_after_its_purge": {"Al*": 13, "CCHCC*": 1.4, "CCC*": 1.2, "C*": 0.9, "CCHCHCC*": 0.5, "AlH*": 0.092}, "change_in_solids": {"CoAl(s)": -2.5, "Co2Al5(s)": 1.3}}]}, "simulated_window_up_to_400_°C": {"rev-vdW-DF2": "none", "r²SCAN+rVV10": "none", "optB88-vdW": "none", "RPBE": "none", "agreement": "No functional has one.", "rev-vdW-DF2, if every adsorbate crowds every other": "none", "self-limited growth, without the window's other conditions": {"rev-vdW-DF2": "325 to 400 °C", "r²SCAN+rVV10": "350 to 400 °C", "optB88-vdW": "375 to 400 °C", "RPBE": "400 °C"}}}